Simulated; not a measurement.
{"material": "amorphous Ta₇₆Lu₁₃Sc₁₁ oxide", "family": "amorphous high-κ oxides", "design": {"base": "Ta", "second": "Lu", "second_percent": 13, "third": "Sc", "third_percent": 11, "fourth": null, "fourth_percent": 0, "nitrogen": 0}, "nominal_atomic_percent": {"Lu": 3.99, "O": 69.33, "Sc": 3.37, "Ta": 23.31}, "method": "One cell of this glass, which learned potentials quenched from the melt and DFT then relaxed. One cell's values scatter about the glass's. Springs kept the hot anions from pairing. So fast a quench leaves more disorder than a real glass has, and the composition may really crystallise or unmix. VASP then calculated the cells in r²SCAN+rVV10 at one k-point, without spin. A cell counts as relaxed if no force is over 0.15 eV/Å. A learned potential proposes how the ions follow a strain or a field, and directions in which it slides are pinned. That can leave one cell's modulus a fifth too high. The moduli are Voigt's averages, an upper bound. Neighbours are counted within 1.32 times the cation's usual distance to its three nearest anions, and their means are over the cations. The mean bond length averages each kind of bond's median. The formation energy is from the elements' crystals and molecules, whose runs had their own cutoff and k-meshes, with no correction. The electrons' responses are plain r²SCAN's. The spectrum is of independent electrons on a finer mesh, with the empty bands raised by HSE06's shift. Tauc's line is fitted where α is 30,000 to 200,000 per cm, and no gap is given where it ends well below the cells' lowest transitions. The index is at 633 nm, from ε∞ in a finite field, with that spectrum's dispersion.", "check_against_measurements": {"summary": "Against measurements on dense films and bulk glasses of oxides and oxynitrides, this method's mean error, and its root-mean-square error in a change, were: density 1% low and 5% (45 cases); Young's modulus 18% low and 21% (29 cases); index 1% high and 3% (34 cases); dielectric constant κ 3% low and 37% (76 cases); Tauc gap 13% low and 23% (31 cases, and 1 with no value). Over amorphous materials of all sorts, they were 1% high and 2% for 50 bond lengths, and 1% high and 13% for 53 coordination numbers. No formation energy or thermal conductivity was compared.", "properties": {"density": {"bar": "met", "least_change_taken_as_resolved": "12%"}, "Young's modulus": {"bar": "missed, with an error in a change of 21% (23% among films), against a bar of 11% and 64% for predicting no change", "least_change_taken_as_resolved": "26%"}, "refractive index": {"bar": "missed, with an error in a change of 4.1% among films, against a bar of 3.5% and 19% for predicting no change", "least_change_taken_as_resolved": "7%"}, "dielectric constant κ": {"bar": "missed, with an error in a change of 37% (45% among films), against a bar of 15% and 90% for predicting no change", "least_change_taken_as_resolved": "57%"}, "Tauc gap": {"bar": "missed, with an error in a change of 23%, against a bar of 9% and 39% for predicting no change", "least_change_taken_as_resolved": "26%"}, "mean bond length": {"bar": "missed, with an error in a change of 2.7% among films, against a bar of 2% and 22% for predicting no change", "least_change_taken_as_resolved": "4%"}, "mean coordination number": {"bar": "missed, with an error in a change of 13% (15% among films), against a bar of 10% and 69% for predicting no change", "least_change_taken_as_resolved": "17%"}}}, "atoms_in_the_cell": {"Lu": 4, "O": 72, "Sc": 4, "Ta": 24}, "density_g_per_cm3": 7.344, "youngs_modulus_gpa": 89.155, "mean_coordination": 5.656, "mean_bond_length_angstrom": 2.021, "formation_energy_ev_per_atom": -3.182, "bulk_modulus_gpa": 68.116, "shear_modulus_gpa": 34.776, "failures": [], "structure_from_the_learned_potential": {"cubic_cell_side_angstrom": 11.341, "positions_angstrom": {"Lu": [[6.71, 8.348, 7.962], [9.402, 6.731, 6.94], [7.045, 4.389, 2.909], [4.336, 10.884, 1.206]], "O": [[4.013, 3.778, 10.864], [7.245, 8.648, 0.132], [6.647, 10.919, 1.558], [5.307, 2.324, 8.905], [1.517, 5.66, 4.118], [6.469, 11.172, 4.396], [2.604, 4.561, 1.639], [5.657, 7.121, 6.611], [7.313, 3.674, 10.387], [7.714, 6.353, 8.359], [5.693, 8.344, 3.993], [7.945, 7.802, 5.538], [0.94, 1.368, 6.57], [1.226, 10.32, 8.422], [7.459, 2.505, 1.813], [3.472, 10.838, 10.516], [9.967, 4.361, 10.339], [5.174, 8.512, 9.349], [7.349, 3.866, 7.646], [8.904, 4.368, 1.331], [0.326, 1.413, 9.281], [9.406, 10.047, 10.089], [6.844, 2.556, 4.214], [9.755, 7.391, 0.405], [6.651, 10.03, 6.63], [0.578, 5.626, 11.077], [8.903, 0.861, 3.031], [9.624, 10.073, 1.251], [3.43, 6.89, 10.93], [7.057, 6.492, 2.956], [10.17, 11.154, 7.574], [6.366, 1.513, 6.509], [4.958, 8.706, 1.183], [8.141, 0.987, 11.214], [7.203, 4.897, 5.234], [4.517, 11.155, 7.875], [2.519, 1.718, 1.224], [2.037, 4.461, 9.157], [3.273, 7.009, 2.66], [3.175, 10.064, 2.764], [11.072, 8.36, 6.613], [11.027, 3.572, 7.888], [9.149, 2.019, 8.909], [9.306, 10.466, 5.078], [0.166, 0.008, 2.903], [10.287, 2.144, 0.629], [8.912, 8.614, 7.967], [4.881, 1.387, 2.513], [9.224, 2.188, 6.226], [4.224, 9.881, 5.319], [2.939, 3.364, 4.156], [6.448, 10.852, 9.928], [0.015, 8.515, 9.691], [4.909, 4.946, 8.558], [0.644, 3.482, 5.305], [11.321, 2.822, 2.802], [4.955, 4.099, 2.332], [10.982, 6.251, 8.283], [10.467, 5.935, 5.193], [11.092, 5.604, 2.303], [8.122, 9.336, 3.169], [0.964, 8.232, 0.973], [6.244, 6.136, 10.682], [9.256, 3.862, 3.803], [4.669, 5.713, 4.495], [2.307, 8.207, 4.938], [0.708, 10.897, 11.314], [2.967, 1.621, 9.283], [3.644, 1.124, 5.48], [4.946, 1.456, 0.067], [3.154, 3.386, 7.049], [10.891, 8.706, 3.586]], "Sc": [[0.501, 7.554, 4.873], [0.652, 1.204, 1.456], [6.794, 8.281, 2.133], [2.089, 6.518, 0.912]], "Ta": [[3.682, 8.684, 3.83], [0.184, 4.806, 9.191], [7.908, 10.419, 11.143], [5.06, 11.327, 6.097], [3.688, 3.511, 8.97], [6.699, 4.96, 9.113], [7.494, 2.889, 6.036], [5.115, 7.624, 10.914], [6.681, 1.045, 2.855], [4.026, 2.865, 1.143], [4.89, 0.629, 9.591], [2.319, 2.456, 5.739], [9.452, 2.572, 2.374], [7.667, 9.648, 5.025], [6.275, 6.574, 4.989], [10.222, 5.619, 0.671], [10.026, 10.271, 3.193], [11.157, 4.552, 4.076], [10.936, 9.041, 0.084], [1.66, 0.154, 9.713], [8.839, 2.588, 10.575], [3.242, 5.084, 3.367], [10.614, 9.412, 8.117], [10.652, 1.671, 7.543]]}}, "structure_relaxed_by_dft": {"cubic_cell_side_angstrom": 11.296, "positions_angstrom": {"Lu": [[6.69, 8.472, 8.187], [9.277, 6.649, 6.883], [7.095, 4.399, 2.888], [4.262, 10.883, 1.228]], "O": [[4.028, 3.76, 10.807], [7.093, 8.595, 0.067], [6.607, 10.87, 1.538], [5.323, 2.332, 8.852], [1.552, 5.608, 4.081], [6.428, 11.115, 4.383], [2.621, 4.465, 1.649], [5.835, 7.182, 6.673], [7.257, 3.712, 10.378], [7.693, 6.406, 8.495], [5.722, 8.343, 4.005], [8.024, 7.736, 5.367], [0.926, 1.314, 6.533], [1.241, 10.258, 8.349], [7.474, 2.473, 1.766], [3.474, 10.788, 10.477], [9.938, 4.327, 10.291], [4.947, 8.435, 9.363], [7.342, 3.932, 7.616], [8.892, 4.342, 1.336], [0.354, 1.413, 9.249], [9.34, 9.946, 10.043], [6.825, 2.561, 4.188], [9.664, 7.381, 0.382], [6.651, 9.983, 6.635], [0.567, 5.617, 11.004], [8.83, 0.841, 3.06], [9.563, 10.06, 1.223], [3.293, 6.822, 10.982], [7.023, 6.494, 2.941], [10.114, 11.1, 7.589], [6.323, 1.519, 6.489], [4.863, 8.683, 1.284], [8.0, 0.97, 11.059], [7.227, 4.906, 5.209], [4.468, 11.112, 7.847], [2.551, 1.647, 1.175], [2.041, 4.478, 9.082], [3.296, 6.942, 2.659], [3.104, 10.075, 2.816], [11.039, 8.32, 6.541], [10.991, 3.565, 7.829], [9.115, 2.058, 8.877], [9.288, 10.415, 5.072], [0.128, 0.08, 2.87], [10.198, 2.064, 0.603], [8.874, 8.575, 7.871], [4.869, 1.428, 2.504], [9.182, 2.171, 6.208], [4.224, 9.775, 5.334], [2.989, 3.335, 4.151], [6.449, 10.702, 9.755], [0.036, 8.47, 9.653], [4.864, 4.956, 8.471], [0.658, 3.409, 5.232], [0.028, 2.87, 2.688], [4.976, 4.13, 2.338], [10.896, 6.262, 8.226], [10.442, 5.875, 5.154], [11.106, 5.633, 2.247], [8.092, 9.346, 3.136], [0.926, 8.209, 1.023], [6.079, 6.083, 10.702], [9.25, 3.816, 3.79], [4.651, 5.732, 4.587], [2.306, 8.134, 4.879], [0.7, 10.834, 11.235], [2.989, 1.617, 9.255], [3.645, 1.051, 5.38], [4.962, 1.455, 0.051], [3.162, 3.29, 7.004], [10.854, 8.677, 3.543]], "Sc": [[0.49, 7.503, 4.844], [0.662, 1.193, 1.383], [6.758, 8.276, 2.12], [1.975, 6.451, 1.025]], "Ta": [[3.682, 8.658, 3.8], [0.185, 4.818, 9.119], [7.849, 10.36, 11.094], [5.051, 11.253, 6.082], [3.674, 3.507, 8.908], [6.635, 4.99, 9.109], [7.464, 2.899, 6.033], [4.964, 7.583, 10.949], [6.669, 1.045, 2.862], [4.011, 2.884, 1.151], [4.914, 0.641, 9.556], [2.32, 2.37, 5.686], [9.437, 2.529, 2.372], [7.64, 9.585, 5.022], [6.291, 6.596, 5.005], [10.17, 5.614, 0.633], [9.971, 10.242, 3.19], [11.175, 4.528, 4.015], [10.879, 9.012, 0.084], [1.689, 0.131, 9.647], [8.763, 2.596, 10.551], [3.324, 5.046, 3.377], [10.594, 9.341, 8.065], [10.611, 1.657, 7.53]]}}, "run_times": ["melt and quench on the learned potential PET-MAD-S 1.6 (with VASP's single points, to correct its pressure), 6 runs (98 to 104 atoms): 4,521 to 7,981 s each on 4 vCPUs (Intel Xeon).", "r²SCAN+rVV10 relaxation in VASP, 6 runs (98 to 104 atoms): 3,252 to 10,303 s each on 16 vCPUs (AMD EPYC).", "r²SCAN response to a field in VASP, 4 runs (98 to 104 atoms): 2,107 to 4,803 s each on 16 vCPUs (AMD EPYC, Intel Xeon).", "r²SCAN+rVV10 force constants in VASP, 4 runs (98 to 104 atoms): 781 to 1,592 s each on 16 vCPUs (AMD EPYC, Intel Xeon).", "r²SCAN+rVV10 elastic constants in VASP, 5 runs (98 to 104 atoms): 1,306 to 2,772 s each on 16 vCPUs (AMD EPYC, Intel Xeon).", "HSE06 levels in VASP, 4 runs (98 to 104 atoms): 267 to 652 s each on 16 vCPUs (AMD EPYC, Intel Xeon).", "r²SCAN optical spectrum in VASP, 4 runs (98 to 104 atoms): 747 to 1,289 s each on 16 vCPUs (AMD EPYC, Intel Xeon).", "r²SCAN+rVV10 elastic constants in VASP, with no result: 1,381 s on 16 vCPUs (Intel Xeon)."]}